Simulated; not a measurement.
{"formula": "Ba2Au3Zn4Bi", "space_group": "P-4m2", "property": "optical response and colour of a metal", "method": {"name": "r²SCAN", "program": "dft", "known_error": "In our tests on 21 metals, its reflectance near 633 nm missed the measured one by 4 percentage points in the median, but by 19 to 28 in copper, TiN and AuAl₂, and in an earlier test by 38 in VN."}, "notes": ["The spectrum is that of independent particles, without local fields or spin–orbit coupling. The free electrons' damping isn't calculated, but taken as 0.1 eV. The transitions between bands are smeared by 0.1 eV, and their lifetimes, which would smooth peaks and dips, are left out.", "A reflectance is a flat surface's at normal incidence, and the colour is that of its mirror reflection in daylight. They and ε are means over polarisations. The film is free-standing and has that mean ε, and the sunlight is AM1.5G. The sphere is far smaller than the wavelength, and a value for a range is a mean over photon energy.", "r²SCAN puts the filled d bands of Au too high, so any transitions from them begin too low, in a true metal by some tenths of an eV.", "The lowest plasmon is taken as the first energy at which ε₁ rises through zero with an ε₂ under 2, or under 5 if that zero is sharp. The strongest peak of energy loss can lie far higher. Over 8 eV ε₁ often grazes zero, so the plasmon can be many eV wide, and another zero could have counted. Its energy hasn't been tested against measurement."], "values": {"unscreened_plasma_energy_of_free_electrons_eV": 3.41, "least_unscreened_plasma_energy_over_polarisations_eV": 1.66, "polarisation_of_plasmon_and_onset": "across c", "lowest_plasmon_eV": 10.4, "interband_onset_eV": null, "reflectance_percent": {"450 nm": 55, "550 nm": 60, "633 nm": 58, "650 nm": 58}, "permittivity_at_633_nm": {"ε1": -4.0, "ε2": 18}, "interband_ε2": {"0.5 eV": 81, "0.75 eV": 46, "1 eV": 37, "1.25 eV": 28, "1.5 eV": 26, "2 eV": 18, "3 eV": 10, "5 eV": 6.0}, "plasmonic_quality_−ε1/ε2_at_633_nm": 0.22, "colour_CIELAB": {"L*": 82, "a*": -4, "b*": 4, "C*": 5}, "sunlight_absorbed_by_an_opaque_piece_percent": 38, "daylight_through_a_10_nm_film_percent": 25, "width_of_hyperbolic_range_eV": 0.0, "absorption_of_a_small_sphere_in_water_um2_per_um3": {"400 to 700 nm": 20, "700 to 1350 nm": 5.0}, "mean_interband_ε2_from_800_to_2500_nm": 40}, "structure": {"cell": {"a": 4.748, "c": 10.572}, "sites": [["Ba", "2g", 0, 0.5, 0.2588], ["Au", "1a", 0, 0, 0], ["Au", "2g", 0, 0.5, 0.6097], ["Zn", "1c", 0.5, 0.5, 0.5], ["Zn", "1d", 0, 0, 0.5], ["Zn", "2g", 0, 0.5, 0.8548], ["Bi", "1b", 0.5, 0.5, 0]], "relaxed_in": "r²SCAN", "starting_structure": "a calculated one from the Alexandria database"}, "ground_state": {"method": "r²SCAN", "program": "dft", "energy_above_hull_meV_per_atom": 99, "magnetic_order": "none"}, "notes_on_the_results": {"notes": ["The free electrons' plasma energy is 3.41 eV (4.0 across c and 1.7 along c). The plasmon is given for light polarised across c, where the crystal conducts best. With the transitions between bands, the lowest plasmon lies at 10.40 eV, where that polarisation's ε₁ rises through zero and ε₂, with the free electrons' part, is 1.2.", "For light polarised across c, the ε₂ of the transitions between bands is already over 1 at 0.3 eV, the lowest energy that is looked at, so no onset is given. A clear window, in which it stays under 1 just above the plasmon, is looked for only where the plasmon lies under 5 eV.", "At 633 nm, by axis, ε is −7.1 + 16i across c and 2.3 + 20i along c. Depending on the polarisation, it reflects 61% across c and 52% along c, a contrast of 8 points by the unrounded values.", "The absorption of a small sphere of it in water has no strong, clear peak between 0.5 and 5 eV, but rises to 79 μm² per μm³ by 5 eV. The sphere's plasmon needs ε₁ near −3.5 and a small ε₂.", "From 0.3 eV, the lowest energy that is looked at, to 1.60 eV, ε₁ is negative for one polarisation and positive for another, and that is the widest of several such stretches. But to count as hyperbolic it has to be larger in size than ε₂ in both, and no such range is 0.05 eV wide. Within that stretch it comes nearest at 0.52 eV, where ε is −63 + 101i across c and 29 + 53i along c."]}, "run_times": {"this_property": ["r²SCAN single point with independent-particle optics (10 atoms, 256 k-points, 128-point k-mesh for the optics, 149 bands, k·p interpolation between the k-points): 2.5 min on 4 vCPUs (Intel Xeon)."]}}